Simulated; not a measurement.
{"fragment": "Rh(C2H4)2Cp", "formula": "RhC9H13", "covered_by": "(Cp)*, 2 in the cell, or 1.3 a nm²", "abbreviations": {"Cp": "cyclopentadienyl, C5H5"}, "face": "Rh(111)", "about": "Part of a network of reactions for the thermal atomic layer deposition of Rh on itself. The slab was cut from the crystal at rev-vdW-DF2's lattice (a = 3.811 Å), and is 6.6 Å thick, with its lowest 50% of atoms held. In rev-vdW-DF2's tests of this slab with Cl, CO and an adatom, a finer k-mesh than the energies' moved an energy of adsorption by up to 0.01 eV (0.6%), a wider cell (where the site was the same) by 0.04 eV (2.1%), and more held layers by 0.06 eV (3.0%), where the percentages are of those energies' mean size. The clean slab has no moment in rev-vdW-DF2, but r²SCAN+rVV10 has a magnetic state that is 3 meV an atom lower, which isn't used.", "method": "Plane-wave PAW DFT in our DFT code. rev-vdW-DF2 made the structures and vibrations, from starts that learned potentials proposed, and r²SCAN+rVV10, optB88-vdW and RPBE are single points on those structures. optB88-vdW is close kin to rev-vdW-DF2, so their agreement shows little. RPBE has no dispersion, so it binds large fragments too weakly, to the slab and to each other. A star marks what is adsorbed. Energies are electronic, with no zero-point energy unless they say so. PET-MAD ran with D3 dispersion. The slab is Rh100, with its lowest 50 atoms held, in a cell of 1.57 nm² by 30 Å, with a dipole correction. Its k-mesh is 2×2 shifted for structures and 3×3 for energies, which are extrapolated from a Gaussian smearing of 0.2 eV. Each energy had a search for lower electronic states. rev-vdW-DF2's also tested for a magnet, and the other methods have spin only where it found one. In a bond or a structure the slab's atoms are marked (s) and the layer's (l), and z is from the slab's highest atom under the layer alone. Atoms count as bonded within 1.22 times the sum of their covalent radii plus 0.1 Å, and hollows of different stacking aren't told apart. Wavenumbers are with the slab held still, so by the reduced mass the stretch of a bond to one of its atoms is too low, by up to about half where that atom is much the lighter. The layer is held still too, so the stretch of a heavy atom's bond to one of its light atoms can be several times too low. The layer's copies are spectators, and whatever the equation names is added to them. Every structure has that same count, which stay whole on the slab but are arranged anew, and its energy is taken against the layer alone, as its own search arranged it, which needn't be the lowest way. What is added can squeeze the spectators into the rest of a small cell, which can cost more than on a wide face at this coverage. Only a metal atom that is added, bare or in a complex, may bond to spectators, and not if one of its ligands is their like. Any other bond to one counts as another species, and so as another step. Whether such a layer would form, or last at a process's temperature, isn't tested here.", "the_layer_alone_in_rev-vdW-DF2": {"copies_by_their_bonds": {"C to 1 Rh (×5)": 2}}, "known_errors": ["Against 9 binding energies of H, O and small molecules on Ru, Rh and Ir, derived from measurements, the mean absolute error was 0.33 eV (29% of the mean size) in rev-vdW-DF2, 0.49 (43%) in r²SCAN+rVV10, 0.33 (29%) in optB88-vdW and 0.29 (25%) in RPBE. In rev-vdW-DF2, all of them were too strong. RPBE's error is mostly that of NH₃ and two alkanes, which it binds too weakly or not at all. In rev-vdW-DF2, 7 differences between them of over 0.2 eV (0.61 on average) were 25% off, and 100% had the right sign. So rev-vdW-DF2 missed our pass mark (0.2 eV and 25%, with differences under 50% off and 85% right in sign). Trends between faces are barely tested. No measured case had a halogen, a precursor or a large ligand, or was on Mo or a compound.", "In all 26 whole reactions that were checked against tabulated enthalpies (of metal halides, carbonyls and RuO₄), all four methods put the way from the gaseous precursor to the film too far uphill, by a mean 1.6 to 1.9 eV a molecule (47% to 57% of the mean size). Their spread doesn't show this error, and how it's shared among the steps is unknown.", "That check is of clean faces. Among spectators only two values were checked, water's binding among O on Ru and CO's barrier to burning among O on Rh (with 0.44 of a layer, against the measured 0.5), and the mean absolute error was 0.18 eV (20% of the mean size) in rev-vdW-DF2, 0.33 (37%) in r²SCAN+rVV10, 0.18 (21%) in optB88-vdW and 0.27 (30%) in RPBE. These are too few for a pass.", "A lower arrangement may exist. A fragment that is no step's reactant has seldom had such a start.", "Of 161 random states and tops on covered faces, a search twice as long from another seed found one lower by over 0.1 eV for 29 (18%), by 1.12 eV at most, and only a higher one for 25. It found one for 1 of the 2 that had none.", "In 14 random cases with no spin in the narrower cells, VASP's r²SCAN+rVV10 gave the saddles' heights over their two ends within 0.008 eV of this program's on average (1.0% of their mean size), and 0.04 eV at worst."], "search": "The learned potential PET-MAD relaxed 56 starts, and then 32 changes to the lowest. The starts brought the free molecule down onto the layer or into a hole in it, or took its poses from the clean face, so a lower form may lie behind a barrier. Another learned potential relaxed the lowest again. DFT relaxed 5 of the proposed structures.", "reaction": "Rh(C2H4)2Cp(g) → Rh(C2H4)2(Cp)*", "its_energy_eV": {"covered": {"rev-vdW-DF2": -1.09, "r²SCAN+rVV10": -1.44, "optB88-vdW": -1.09, "RPBE": 0.63, "range": "2.07 eV, 195% of their mean size (0.35 eV without RPBE)", "signs": "differ, but only by RPBE's"}, "clean": {"rev-vdW-DF2": -1.41, "r²SCAN+rVV10": -1.77, "optB88-vdW": -1.38, "RPBE": 0.27}}, "rise_from_the_clean_face_eV": {"rev-vdW-DF2": 0.32, "r²SCAN+rVV10": 0.33, "optB88-vdW": 0.28, "RPBE": 0.36, "range": "0.08 eV, 25% of their mean size (0.05 eV without RPBE)", "signs": "agree"}, "in_rev-vdW-DF2": {"bonded": "C to 1 Rh (×5)", "bonded_on_the_clean_face": "C to 1 Rh (×5)", "bonds_to_the_slab_Å": {"C14–Rh(s)": [2.26], "C16–Rh(s)": [2.26], "C18–Rh(s)": [2.25], "C20–Rh(s)": [2.41], "C22–Rh(s)": [2.23]}, "own_bonds_Å": {"Rh1–C2": 2.12, "Rh1–C5": 2.11, "C2–C5": 1.42, "Rh1–C8": 2.14, "Rh1–C11": 2.15, "C8–C11": 1.41, "Rh1–C14": 2.4, "Rh1–C16": 2.38, "C14–C16": 1.48, "Rh1–C18": 2.34, "C16–C18": 1.46, "Rh1–C20": 2.2, "C18–C20": 1.47, "Rh1–C22": 2.37, "C14–C22": 1.46, "C20–C22": 1.47}, "bader_charge_e": -0.03, "bader_charges_e": {"Rh1": 0.49, "C2": -0.08, "C5": -0.08, "C8": -0.08, "C11": -0.09, "C14": -0.14, "C16": -0.14, "C18": -0.12, "C20": -0.18, "C22": -0.12}, "work_function_eV": {"the_layer_alone": 4.38, "with_it": 3.85}, "wavenumbers_cm-1": "27 34 36 69 84 93 99 107 173 188 203 229 263 296 303 386 415 446 465 475 504 661 696 706 738 748 754 756 798 799 828 843 879 893 910 919 923 931 951 954 969 994 1001 1179 1184 1190 1205 1209 1247 1250 1308 1324 1418 1426 1481 1493 3003 3011 3014 3017 3063 3073 3082 3089 3092 3098 3100 3105 3109", "to_the_nearest_spectators_Å": ["H15–H(l) 2.75", "H17–H(l) 2.91"], "structure_Å": "Rh1 0.00 0.00 4.07; C2 -1.76 -0.28 5.22; H3 -2.62 -0.36 4.55; H4 -1.88 0.46 6.01; C5 -0.88 -1.38 5.40; H6 -0.33 -1.49 6.34; H7 -1.07 -2.32 4.88; C8 0.74 1.31 5.59; H9 0.92 2.29 5.14; H10 0.09 1.33 6.46; C11 1.65 0.26 5.41; H12 1.73 -0.55 6.14; H13 2.56 0.41 4.81; C14 1.35 -0.08 2.08; H15 2.40 -0.17 2.37; C16 0.61 1.19 2.09; H17 1.04 2.15 2.37; C18 -0.82 0.88 2.06; H19 -1.62 1.57 2.32; C20 -0.95 -0.58 2.17; H21 -1.88 -1.13 2.31; C22 0.39 -1.18 2.05; H23 0.61 -2.21 2.33; Rh(s) 1.19 -0.91 -0.01; Rh(s) -0.17 1.45 -0.02; Rh(s) -1.53 -0.91 -0.14; H(l) 4.43 -2.02 2.38; H(l) 3.93 2.45 2.45"}, "run_times": ["a search for a fragment's layers with the learned potential PET-MAD (160 atoms): 1,438 s on 16 vCPUs (AMD EPYC).", "anneals by molecular dynamics, and relaxations with a learned potential, and not DFT (120 atoms): 133 s on one shared H100.", "relaxations with a learned potential, and not DFT, 2 runs (120 to 143 atoms): 1 to 2 s each on one shared H100.", "rev-vdW-DF2 relaxation of a slab in our DFT code, 9 runs (120 to 143 atoms): 124 to 4,300 s each on 16 vCPUs (AMD EPYC, Intel Xeon).", "rev-vdW-DF2 single point on a slab in our DFT code, with a search for lower electronic states, 3 runs (120 atoms): 79 to 4,256 s each on 16 vCPUs (AMD EPYC, Intel Xeon).", "a search for a fragment's poses with the learned potential PET-MAD (123 atoms): 1,338 s on 16 vCPUs (AMD EPYC).", "a search for a fragment's poses among spectators with the learned potential PET-MAD (143 atoms): 449 s on 16 vCPUs (AMD EPYC).", "r²SCAN+rVV10 single point on a slab in our DFT code, with a search for lower electronic states, 2 runs (120 to 143 atoms): 1,052 to 2,128 s each on 16 vCPUs (Intel Xeon).", "optB88-vdW single point on a slab in our DFT code, with a search for lower electronic states, 2 runs (120 to 143 atoms): 421 to 573 s each on 16 vCPUs (Intel Xeon).", "RPBE single point on a slab in our DFT code, with a search for lower electronic states, 2 runs (120 to 143 atoms): 210 to 310 s each on 16 vCPUs (Intel Xeon).", "a run of our DFT code that needed more memory, 2 runs (143 atoms): 453 to 713 s each on 16 vCPUs (AMD EPYC, Intel Xeon).", "rev-vdW-DF2 single point on a slab in our DFT code, with a search for lower electronic states, 2 runs (143 atoms): 674 to 1,017 s each on 32 vCPUs (Intel Xeon).", "rev-vdW-DF2 force constants of an adsorbate by finite differences in our DFT code, 4 runs (143 atoms): 1,780 to 2,378 s each on 16 vCPUs (AMD EPYC, Intel Xeon)."]}